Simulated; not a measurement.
{"formula": "AgP2HS6", "space_group": "C2/c", "property": "orbital make-up of the electronic states", "method": {"name": "r²SCAN, with Löwdin's projections of the states", "program": "our DFT code", "known_error": "In our tests on 61 crystals, our DFT code and VASP agreed within 0.05 eV on a centre and 1 point on a share nine times in ten, but another choice of orbitals often changes a share by 10 to 60% of itself, and typically moves a centre by 0.1 eV, or by 0.3 for an early metal's d and 0.7 for a metal's p."}, "notes": ["Our DFT code projects the states on free atoms' orbitals, made orthogonal by Löwdin's method, and our own script averages over energy, so counts and shares are approximate.", "A shell's centre is the mean energy of the middle 80% of its filled states, over all its element's atoms, and its marks are the means around their 10% and 90% points. Its count includes its share of the bonds, so a formally empty shell has one too.", "Energies are from the valence-band top, and states are counted down to −12 eV, or −17 for P 3p and S 3p. A shell may have gaps between its marks, so its centre is a mean and needn't be a level. Weight in a distant band can pull a mark far out, and the centre too.", "The shares of the highest filled and the lowest empty state are means over any states that are degenerate with them. Those within 0.3 eV can differ, since a flatter band nearby can outweigh that state.", "The rest of the states lies in shells that aren't named, such as most elements' outer s, or in no orbital, as between the atoms. At the lowest empty state it is so large that the named shells are a poor description. Most metals' empty p shells aren't projected on, so their neighbours' counts and shares take in part of that weight.", "The remaining notes are on the crystal's structure and ground state.", "r²SCAN puts Cu's and Ag's filled d levels too high, so such a compound's gap is typically 0.6 to 1.1 eV too narrow, and can close."], "values": {"filled_shells": {"Ag 4d": {"electrons_per_atom": 9.8, "centre_eV": -2.8, "lower_mark_eV": -4.0, "upper_mark_eV": -1.1}, "P 3p": {"electrons_per_atom": 2.8, "centre_eV": null, "lower_mark_eV": null, "upper_mark_eV": -3.2}, "H 1s": {"electrons_per_atom": 0.6, "centre_eV": -6.26, "lower_mark_eV": -9.2, "upper_mark_eV": -3.3}, "S 3p": {"electrons_per_atom": 4.5, "centre_eV": -2.87, "lower_mark_eV": -7.0, "upper_mark_eV": -0.6}}, "shares_within_0.3_eV_of_the_valence_band_top_percent": {"S 3p": 84, "Ag 4d": 11, "P 3p": 1, "the rest": 3}, "shares_within_0.3_eV_of_the_conduction_band_bottom_percent": {"S 3p": 50, "P 3p": 11, "Ag 4d": 1, "the rest": 38}, "shares_of_the_highest_filled_state_percent": {"S 3p": 84, "Ag 4d": 11, "P 3p": 1, "the rest": 3}, "shares_of_the_lowest_empty_state_percent": {"S 3p": 48, "P 3p": 11, "Ag 4d": 1, "the rest": 40}}, "structure": {"cell": {"a": 12.362, "b": 13.31, "c": 5.641, "beta": 114.54}, "sites": [["Ag", "4e", 0, 0.2239, 0.25], ["P", "8f", 0.2182, 0.4233, 0.6949], ["H", "4e", 0, 0.6704, 0.25], ["S", "8f", 0.1113, 0.0888, 0.1021], ["S", "8f", 0.1197, 0.2993, 0.7025], ["S", "8f", 0.1488, 0.4422, 0.2808]], "relaxed_in": "r²SCAN", "starting_structure": "a calculated one from the Alexandria database"}, "ground_state": {"method": "r²SCAN", "program": "our DFT code", "energy_above_hull_meV_per_atom": 60, "magnetic_order": "none"}, "notes_on_the_results": {"notes": ["Part of P 3p lies far down, among the s bands, which pull its lower mark down to −13.6 eV, and can pull its centre too, which comes out at −7.70 eV, so neither is given as a value."]}, "run_times": {"this_property": ["Our DFT code, r²SCAN single point with density of states (20 atoms, 45 k-points, 539-point k-mesh for the density of states): 50 s on 16 vCPUs (Intel Xeon)."]}}